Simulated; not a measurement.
{"series": "Knocking atoms off α-quartz SiO₂(0001) with 9.7 geminal silanols per nm², then modified (OH replaced by Cl: 14 in the cell, or 9.7 per nm²), along the normal", "what_changes": "the kicked atoms", "about": "These values are gathered from the members' own records, and the series may have further members that aren't given here. A pair of members is compared in the methods that have both. The methods disagree on it if two put it in opposite orders, each by more than any stated margin, and it's otherwise too close to tell if one is within that margin. Signs are counted likewise. A percentage is null where the mean size is within the margin. Agreement between methods doesn't show that they're right.", "quantities": [{"quantity": "the least kick that takes it off, in eV", "methods_and_checks": ["Molecular dynamics in r²SCAN in VASP, on few k-points, with each threshold found to within 3%. Where surfaces are compared, each has one site, chosen for its few bonds to the host, and beside a foreign atom if any is. It needn't be the easiest site. A group's atoms all get the same velocity, and the threshold for a recoil of just one of them could be quite different. A sample was searched again in other functionals. Three thresholds in r²SCAN were checked against electron-beam damage. A threshold's largest part is the energy to free an atom, which was checked by 24 elements' cohesive energies, without zero-point or spin–orbit terms. In r²SCAN those are a mean of 0.36 eV (6%) off, and the differences between elements 0.51 eV (25%), of which 94% have the right sign. The three thresholds meet the marks that were set beforehand, and those differences miss theirs, of 20%. Neither check has a surface of this sort, so it's unchecked."], "members": [{"member": "OSiCl₃ from atom 106, with 1 bond to Si", "note": "A weaker kick tears the group apart, so this doesn't show how strongly its leading atom is held. It probably has to squeeze past another atom. Its own record lists doubts.", "r²SCAN": 20.5}, {"member": "SiCl₃ from atom 113, with 1 bond to O", "note": "It probably has to squeeze past another atom.", "r²SCAN": 15.2}]}, {"quantity": "the frozen removal energy, in eV", "methods_and_checks": ["In VASP, on few k-points. The energy to take the kicked atoms far away with every atom frozen, theirs and the slab's, as single points on the r²SCAN structure. The slab and the free atoms are each neutral, and each the lowest that a few starting spins led to. The other methods start from r²SCAN's electronic states, and only rVV10 has long-range dispersion. Nothing relaxes, so it's more than a desorption energy. It can't be measured."], "members": [{"member": "OSiCl₃ from atom 106, with 1 bond to Si", "note": "Its own record lists doubts.", "r²SCAN": 5.68, "r²SCAN+rVV10": 6.3, "PBEsol": 5.64, "RPBE": 4.1, "HSE06": 5.29}, {"member": "SiCl₃ from atom 113, with 1 bond to O", "r²SCAN": 5.38, "r²SCAN+rVV10": 5.96, "PBEsol": 5.4, "RPBE": 3.89, "HSE06": 5.01}], "agreement": {"margin": 0.1, "all methods": {"on_each_member's_sign": {"agree": 2, "disagree": 0}, "on_each_pair's_order": {"agree": 1, "disagree": 0}}, "r²SCAN+rVV10 against r²SCAN": {"on_each_member's_sign": {"agree": 2, "disagree": 0}, "on_each_pair's_order": {"agree": 1, "disagree": 0}, "mean_difference": 0.6, "mean_absolute_difference_as_percent_of_the_mean_size": 10.8, "mean_absolute_difference_in_changes_between_members_as_percent_of_their_mean_size": 13.3}, "PBEsol against r²SCAN": {"on_each_member's_sign": {"agree": 2, "disagree": 0}, "on_each_pair's_order": {"agree": 1, "disagree": 0}, "mean_difference": -0.01, "mean_absolute_difference_as_percent_of_the_mean_size": 0.5, "mean_absolute_difference_in_changes_between_members_as_percent_of_their_mean_size": 20.0}, "RPBE against r²SCAN": {"on_each_member's_sign": {"agree": 2, "disagree": 0}, "on_each_pair's_order": {"agree": 1, "disagree": 0}, "mean_difference": -1.53, "mean_absolute_difference_as_percent_of_the_mean_size": 27.8, "mean_absolute_difference_in_changes_between_members_as_percent_of_their_mean_size": 30.0}, "HSE06 against r²SCAN": {"on_each_member's_sign": {"agree": 2, "disagree": 0}, "on_each_pair's_order": {"agree": 1, "disagree": 0}, "mean_difference": -0.38, "mean_absolute_difference_as_percent_of_the_mean_size": 6.9, "mean_absolute_difference_in_changes_between_members_as_percent_of_their_mean_size": 6.7}}}]}